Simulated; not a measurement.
{"formula": "Sr3ZnPtO6", "space_group": "R-3c", "property": "Seebeck coefficient against doping and temperature", "of": {"carriers": "holes"}, "method": {"name": "Boltzmann equation at a constant relaxation time, on HSE06's bands with spin–orbit coupling, as our own script fitted them to its levels and r²SCAN's", "program": "The DFT code and BoltzTraP2 26.3.1"}, "notes": ["BoltzTraP2 interpolated the bands from 104 k-points that symmetry leaves distinct, and misses further points near the edges by about 1 meV.", "Each mass is that of one parabolic band with as many holes and the same conductivity or Seebeck coefficient.", "The values without an axis are for grains of all orientations side by side.", "While one sign of carrier conducts, the coefficient depends on how the relaxation time changes with energy, and not on its length. The second set of values has scattering in proportion to the density of states, which in doped crystals missed measurements by more, nearly always falling short, and sometimes had the wrong sign.", "The highest power factor is sought among the dopings of 10¹⁷ to 10²¹ per cm³ that give the coefficient the carriers' own sign, and leave the Fermi level within 0.5 eV of the gap.", "Doping only moves the Fermi level in the static crystal's bands, which is crude at 10²¹ per cm³. Phonon drag and polarons are left out, and whether the crystal can be so doped or so heated isn't calculated.", "The remaining notes are on the crystal's structure and ground state.", "In our tests on compounds of Rh, Ir, Pd, Pt or Au with oxygen or a halogen, the gap in r²SCAN was typically 30 to 50% narrower than HSE06's, which may itself be too wide."], "caution": "Some of these results are doubtful; see the notes after them.", "structure": {"cell": {"a": 9.602, "c": 11.245}, "sites": [["Sr", "18e", 0.3644, 0, 0.25], ["Zn", "6a", 0, 0, 0.25], ["Pt", "6b", 0, 0, 0], ["O", "36f", 0.0202, 0.1727, 0.3861]], "relaxed_in": "r²SCAN", "starting_structure": "a measured one from the Crystallography Open Database"}, "values": {"net_doping_per_cm3": [1e+18, 1e+19, 1e+20, 1e+21], "seebeck_coefficient_microvolt_per_K": {"300 K": [727, 528, 331, 141], "600 K": [765, 566, 368, 164], "900 K": [781, 583, 384, 180]}, "seebeck_coefficient_with_scattering_by_density_of_states_microvolt_per_K": {"300 K": [672, 474, 280, 114], "600 K": [749, 550, 352, 156], "900 K": [776, 577, 379, 178]}, "seebeck_coefficient_by_axis_microvolt_per_K": {"a": {"300 K": [671, 473, 274, 74], "600 K": [726, 528, 329, 127], "900 K": [758, 560, 361, 161]}, "c": {"300 K": [744, 546, 349, 154], "600 K": [772, 574, 375, 169], "900 K": [785, 587, 388, 183]}}, "conductivity_over_relaxation_time_1e18_per_ohm_m_s": {"300 K": [0.0073, 0.072, 0.71, 6.1], "600 K": [0.0047, 0.047, 0.46, 4.1], "900 K": [0.0033, 0.033, 0.33, 2.9]}, "conductivity_over_relaxation_time_by_axis_1e18_per_ohm_m_s": {"a": {"300 K": [0.0026, 0.026, 0.25, 1.6], "600 K": [0.0011, 0.011, 0.11, 0.84], "900 K": [0.00069, 0.0069, 0.068, 0.56]}, "c": {"300 K": [0.016, 0.16, 1.6, 15], "600 K": [0.012, 0.12, 1.2, 11], "900 K": [0.0085, 0.085, 0.84, 7.6]}}, "fermi_level_below_the_valence_band_top_eV": {"300 K": [-0.16, -0.1, -0.04, 0.03], "600 K": [-0.38, -0.26, -0.14, -0.01], "900 K": [-0.61, -0.43, -0.25, -0.06]}, "conductivity_mass_in_electron_masses": {"300 K": [3.9, 3.9, 4.0, 4.6], "600 K": [6.0, 6.0, 6.1, 6.9], "900 K": [8.6, 8.6, 8.7, 9.7]}, "seebeck_mass_in_electron_masses": {"300 K": [6.1, 6.1, 6.1, 5.6], "600 K": [4.1, 4.1, 4.0, 3.5], "900 K": [3.1, 3.1, 3.1, 2.7]}, "highest_power_factor_over_relaxation_time_1e10_W_per_m_K2_s": {"300 K": 13, "600 K": 12, "900 K": 9.6}, "doping_at_that_power_factor_per_cm3": {"300 K": 6e+20, "600 K": 7e+20, "900 K": 8e+20}, "seebeck_coefficient_at_that_power_factor_microvolt_per_K": {"300 K": 181, "600 K": 199, "900 K": 201}, "gap_of_these_bands_eV": 4.28}, "ground_state": {"method": "r²SCAN", "program": "dft", "energy_above_hull_meV_per_atom": 0, "magnetic_order": "none"}, "notes_on_the_results": {"notes": ["The bands are r²SCAN's, corrected by a fit to HSE06's own levels at 48 k-points. Near the edges the fit misses a point that is left out of it by about 16 meV, on average.", "The bands have a gap of 4.28 eV, against a gap of 3.02 eV in r²SCAN with spin–orbit coupling.", "Within 0.3 eV of their top, the valence bands have maxima at the zone-boundary point k = (0.5, 0.5, 0) (3 valleys) and at Γ (one valley, 0.23 eV lower). Here k is in the reciprocal axes of the conventional cell. Valleys with a barrier of under 15 meV between them count as one."], "on_the_method": {"known_error": "In our only tests with gaps over 1 eV in r²SCAN, on three oxides and TiCoSb, whose gaps reach 2.2 eV, it fell short of all 14 measured coefficients, typically by a third."}}, "run_times": {"this_property": ["r²SCAN+SOC single point with band energies, 6 runs (22 atoms, 32 k-points): from 13 s (bands at 3 k-points) to 51 s (bands at 56 k-points) on 16 vCPUs (AMD EPYC), summing to 3.0 min.", "Gaussian-process model of a hybrid's correction to the bands, 4 runs: 1 to 2 s each on 4 vCPUs (AMD EPYC), summing to 7 s.", "HSE06+SOC single point with band energies, 7 runs (22 atoms, 3×3×3 k-mesh, bands at 6 k-points, light settings): 1.8 to 2.0 min each on 32 vCPUs (AMD EPYC), summing to 13 min.", "BoltzTraP2, band interpolation and Boltzmann transport (22 atoms, 13 bands, 104 irreducible k-points): 3 s on 4 vCPUs (AMD EPYC).", "BoltzTraP2, band interpolation and search for valleys (22 atoms, 13 bands, 104 irreducible k-points): 2 s on 4 vCPUs (AMD EPYC).", "Together these used 8.0 vCPU-hours."]}}